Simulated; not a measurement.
{"formula": "CaZrO3", "space_group": "I4/mcm", "property": "electronic permittivity and Born charges", "method": {"name": "HSE06 perturbation theory, with the ions held, on the structure from r²SCAN", "program": "dft", "known_error": "In our tests of HSE06 on 19 crystals without moments, the electronic permittivity was typically 2% from the measured one, and at worst 35% too low."}, "notes": ["The indices and the reflectance, at normal incidence, hold well below the gap and above the vibrations, and the polarisability is by Clausius and Mossotti's relation. A single permittivity is a mean over directions, and the single index and the reflectance follow from the mean electronic permittivity. The principal indices are listed lowest first, and the birefringence is their spread.", "Tensors have x along a and y in the plane of a and b, and a Born tensor is that of the atom at its site's listed position, with a row for each direction of the field. An element's sites are numbered in the structure's order.", "The remaining notes are on the crystal's structure and ground state.", "The gap in r²SCAN is typically 20 to 30% too narrow, by our tests."], "caution": "Some of these results are doubtful; see the notes after them.", "values": {"electronic_permittivity": 4.01, "refractive_index": 2.0, "principal_refractive_indices": [1.991, 1.991, 2.025], "birefringence": 0.034, "reflectance_below_the_gap": 0.112, "electronic_polarisability_Å3_per_formula_unit": 7.88, "electronic_permittivity_tensor": [[3.97, 0, 0], [0, 3.97, 0], [0, 0, 4.1]], "born_charges_e": [{"site": "Ca", "mean": 2.47, "tensor": [[2.34, 0, 0], [0, 2.34, 0], [0, 0, 2.73]]}, {"site": "Zr", "mean": 5.64, "tensor": [[5.57, -0.53, 0], [0.53, 5.57, 0], [0, 0, 5.78]]}, {"site": "O1", "mean": -2.71, "tensor": [[-1.74, 0, 0], [0, -1.74, 0], [0, 0, -4.67]]}, {"site": "O2", "mean": -2.7, "tensor": [[-3.09, 1.23, 0], [1.23, -3.09, 0], [0, 0, -1.92]]}]}, "measured": ["Measured on CaZrO3 (orthorhombic perovskite, Pnma): refractive index 2.05 (at 589 nm, least principal value).", "Measured on CaZrO3 (orthorhombic perovskite, Pnma): refractive index 2.06 (at 589 nm, greatest principal value)."], "structure": {"cell": {"a": 5.657, "c": 8.238}, "sites": [["Ca", "4b", 0, 0.5, 0.25], ["Zr", "4c", 0, 0, 0], ["O", "4a", 0, 0, 0.25], ["O", "8h", 0.1736, 0.6736, 0]], "relaxed_in": "r²SCAN", "starting_structure": "a guess, made by putting other elements into a known structure and scaling its cell"}, "ground_state": {"method": "r²SCAN", "program": "dft", "energy_above_hull_meV_per_atom": 73, "magnetic_order": "none"}, "notes_on_the_results": {"notes": ["The structure's stability wasn't tested in HSE06. In r²SCAN a vibration at Γ is imaginary, at 174i cm⁻¹.", "The remaining notes are on the crystal's structure and ground state.", "The crystal lies 73 meV per atom above another structure of this formula, a measured one (COD 1532747) in space group Pnma."]}, "run_times": {"this_property": ["HSE06 single point (10 atoms, 3×3×3 k-mesh): 7 s on 16 vCPUs (Intel Xeon).", "HSE06 DFPT permittivity and Born charges with their ground state (10 atoms, 3×3×3 k-mesh, further k-points of its own for the field's response): 28 s on 16 vCPUs (Intel Xeon).", "Together these used 9.3 vCPU-minutes."]}}